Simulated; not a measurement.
{"formula": "Sc6AsSe3", "space_group": "P2_1/m", "property": "electric field gradients and quadrupole couplings", "method": {"name": "r²SCAN", "program": "dft", "known_error": "In our tests on 74 crystals, 83 quadrupole couplings of various elements lay typically 10% from the measured ones, and within 25% four times in five, though small ones can be far off."}, "notes": ["The gradients are for atoms at rest. Vzz is the tensor's principal value of largest size. A coupling is the size of eQVzz/h, for the isotope's tabulated quadrupole moment Q (Stone, IAEA, INDC(NDS)-0833, 2021). A site's number counts its element's sites in the structure's order."], "caution": "Some of these results are doubtful; see the notes after them.", "structure": {"cell": {"a": 11.179, "b": 3.748, "c": 11.321, "beta": 114.77}, "sites": [["Sc", "2e", 0.035, 0.25, 0.368], ["Sc", "2e", 0.1037, 0.25, 0.9341], ["Sc", "2e", 0.2472, 0.25, 0.7411], ["Sc", "2e", 0.4605, 0.25, 0.0923], ["Sc", "2e", 0.5938, 0.25, 0.4498], ["Sc", "2e", 0.7269, 0.25, 0.7909], ["As", "2e", 0.7097, 0.25, 0.0651], ["Se", "2e", 0.0864, 0.25, 0.1624], ["Se", "2e", 0.4732, 0.25, 0.7263], ["Se", "2e", 0.8388, 0.25, 0.4516]], "relaxed_in": "r²SCAN", "starting_structure": "a calculated one from the Alexandria database"}, "values": {"sites": {"Sc1": {"Vzz_1e21_V_per_m2": 2.07, "asymmetry": 0.28, "isotope": "45Sc", "quadrupole_coupling_size_MHz": 11.0, "highest_NQR_line_MHz": 2.34}, "Sc2": {"Vzz_1e21_V_per_m2": -1.27, "asymmetry": 0.6, "isotope": "45Sc", "quadrupole_coupling_size_MHz": 6.75, "highest_NQR_line_MHz": 1.39}, "Sc3": {"Vzz_1e21_V_per_m2": -1.82, "asymmetry": 0.31, "isotope": "45Sc", "quadrupole_coupling_size_MHz": 9.69, "highest_NQR_line_MHz": 2.06}, "Sc4": {"Vzz_1e21_V_per_m2": -0.52, "asymmetry": 0.72, "isotope": "45Sc", "quadrupole_coupling_size_MHz": 2.78, "highest_NQR_line_MHz": 0.564}, "Sc5": {"Vzz_1e21_V_per_m2": 2.01, "asymmetry": 0.81, "isotope": "45Sc", "quadrupole_coupling_size_MHz": 10.7, "highest_NQR_line_MHz": 2.13}, "Sc6": {"Vzz_1e21_V_per_m2": 2.82, "asymmetry": 0.54, "isotope": "45Sc", "quadrupole_coupling_size_MHz": 15.0, "highest_NQR_line_MHz": 3.12}, "As": {"Vzz_1e21_V_per_m2": -6.65, "asymmetry": 0.67, "Vzz_axis": "along b", "isotope": "75As", "quadrupole_coupling_size_MHz": 50.0, "highest_NQR_line_MHz": 26.8}, "Se1": {"Vzz_1e21_V_per_m2": 1.1, "asymmetry": 0.32}, "Se2": {"Vzz_1e21_V_per_m2": 2.83, "asymmetry": 0.44}, "Se3": {"Vzz_1e21_V_per_m2": 3.66, "asymmetry": 0.2}}}, "ground_state": {"method": "r²SCAN", "program": "dft", "energy_above_hull_meV_per_atom": 88, "magnetic_order": "none"}, "notes_on_the_results": {"notes": ["By Löwdin's projections, As's p orbital along the axis of Vzz holds 1.39 electrons, and the two across it 1.37 each on average. These counts move charge from anions to cations, so they compare only between sites with like neighbours, and to about 0.03 electron. In our tests an imbalance of under 0.2 electron followed the gradient poorly.", "At Sc1, Sc2, Sc3, Sc4, Sc5, Sc6, Se1, Se2 and Se3, a coarser mesh of k-points may change the gradient by up to a quarter, or by 0.04 × 10²¹ V/m² where it is small.", "Where the asymmetry is near 1, Vzz's sign and axis say little.", "The remaining notes are on the crystal's structure and ground state.", "Started from a learned potential's guess instead, DFT relaxes the crystal into another form, with space group P2_1/m and 21.12 Å³ per atom, which is 10 meV per atom lower, and which the energy above the hull doesn't count."]}, "run_times": {"this_property": ["r²SCAN single point with electric field gradients, 2 runs (20 atoms): 24 s (210 k-points) and 51 s (432 k-points) on 16 vCPUs (AMD EPYC).", "r²SCAN single point (20 atoms, 210 k-points): 56 s on 16 vCPUs (AMD EPYC).", "Together these used 35 vCPU-minutes."]}}